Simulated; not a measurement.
{"material": "amorphous SiO₂/largely crystalline HfO₂ with an oxide layer of 50% Li and 50% U", "family": "dipole layers between amorphous silica and largely crystalline hafnia", "design": {"dopant": "Li", "codopant": "U", "share": 50}, "added_cations_1e14_per_cm2": {"Li": 3.63, "U": 3.63}, "method": "Learned potentials made this structure. NEP89 quenched the two films, and PET-MAD relaxed them, and then, with every mass set to 25 u, melted the middle of the stack at 5000 K, held it at 3200 K for 4.5 ps, cooled it to 1400 K in 9 ps and then to 100 K, and relaxed it. r²SCAN at 500 eV (PAW, Γ point, dipole correction) then relaxed it for up to 12 steps, towards 0.12 eV/Å. Atoms tagged 0 stayed where the potentials put them, and those tagged 2 moved as one body. The undoped stacks' and crystalline oxides' values were calculated beforehand in the DFT code, with the same PAW files. A threshold shift is the vacuum step of a blank, which is the same stack with a layer of HfO₂, less this stack's.", "check_against_measurements": "This method missed its check: for six elements, differences between mean shifts were 0.32 V off, where 0.25 was allowed and predicting no change gives 0.44. That supports a large change's direction, and not its size. The other quantities are unchecked. No measured shift was compared for Li. No measured shift was compared for U.", "limits": "There is no silicon channel, gate metal or fixed charge, and the layer was put at the interface by hand. The potentials have no explicit long-range electrostatics. PET-MAD's energies favour large dipoles more than r²SCAN's do, so it probably exaggerates differences between layers. The slab's free faces can set its gap. The melt's height is fixed by an assumed volume for each oxide, which the added thickness mostly repeats.", "note": "This is one small glass. Its step scatters from glass to glass by 0.6 to 1.2 V, depending on the layer, so only the mean of many is a prediction. A state's shares are as the DFT code divides it among the atoms, and another division would give other shares.", "zero_of_the_shifts": "The blank only adds HfO₂ to HfO₂, which should shift nothing, yet its vacuum step lies 0.26 ± 0.05 V from that of the stack with no layer, for an unknown cause. So the zero of these shifts is unsure by about that much, and those from the blank were mostly more negative than the measured ones.", "threshold_shift_of_all_cells_V": {"mean": -0.603, "standard_error": 0.077, "cells": 122, "mean_from_the_stack_with_no_layer": -0.338}, "r2SCAN": {"vacuum_step_hafnia_less_silica_eV": -0.519, "slab_gap_eV": 1.406, "highest_filled_state_shares": {"O": 0.93, "Si": 0.0, "Hf": 0.06, "U": 0.01, "Li": 0.0}, "lowest_empty_state_shares": {"O": 0.1, "Si": 0.0, "Hf": 0.0, "U": 0.9, "Li": 0.0}, "threshold_shift_V": -1.069, "largest_force_left_eV_per_angstrom": 0.093, "dopants": {"Li": {"effective_coordination_number": 3.07, "oxygen_bond_angstrom": 1.993, "share_of_its_oxygens_on_Si": 0.62, "share_of_its_oxygens_on_Hf": 0.62}, "U": {"effective_coordination_number": 4.61, "oxygen_bond_angstrom": 2.018, "share_of_its_oxygens_on_Si": 0.3, "share_of_its_oxygens_on_Hf": 0.6}}, "Si_O_Si_bridges": 42, "oxygens_on_one_Si": 12, "O_O_bonds": 0}, "structure_from_the_learned_potentials": {"cell_angstrom": [10.5, 10.5, 29.0], "elements": "O Si O O Si O O O O O O O Si Si O O Si Si O O Si O O O O O O Si Si O Si Si O Si Si Si O Si O O O Si Si O O O O O Si Si O O Si Si O O O O O O Si O O O O Si O O O O Si O O O O Hf O O Hf O O O O O O O Hf O O O O O O Hf O O O O Hf O O O Hf Hf O O Hf Hf O O O O O O O O Hf O Hf O Hf Hf O Hf O Hf O Hf O Hf Hf O Hf O O Hf O Hf Hf O O Hf O Hf O U O O O O O O U U U Li O O O O O O O Li Li Li", "tags": "1110101000100111000001001001111110110001010111110001001000010100101100101222221122111122212121221122121111222111111212221222212121112121222112111111111111111111111111", "positions_angstrom": [[3.495, 4.962, 10.474], [3.18, 6.253, 11.432], [10.396, 1.306, 10.438], [10.174, 3.996, 5.284], [8.002, 7.732, 13.816], [6.128, 1.006, 5.761], [5.962, 1.228, 10.426], [4.032, 7.667, 8.385], [0.287, 7.834, 7.599], [8.171, 8.088, 7.949], [4.131, 1.057, 12.454], [9.475, 1.37, 5.675], [5.433, 10.312, 6.656], [3.172, 3.682, 9.492], [8.295, 9.844, 11.067], [8.341, 1.821, 11.856], [9.619, 8.668, 8.349], [2.504, 10.096, 6.917], [2.319, 4.42, 5.662], [2.261, 8.677, 6.115], [0.765, 8.012, 6.055], [7.284, 7.314, 10.092], [1.303, 0.606, 6.544], [10.314, 9.224, 5.444], [0.779, 9.369, 15.454], [5.412, 8.695, 6.338], [7.575, 3.194, 5.585], [1.324, 4.33, 13.052], [4.419, 0.989, 10.866], [3.828, 2.286, 10.023], [8.441, 8.228, 10.858], [8.812, 0.859, 10.678], [9.897, 4.011, 9.923], [4.936, 7.294, 7.081], [4.897, 7.142, 13.999], [0.419, 2.857, 10.444], [6.409, 2.52, 7.888], [6.594, 1.3, 8.949], [6.242, 6.45, 7.528], [1.642, 3.166, 9.454], [8.523, 5.543, 8.507], [10.414, 2.518, 17.254], [10.264, 0.127, 6.328], [8.16, 1.245, 9.261], [8.484, 6.527, 14.804], [4.32, 6.652, 12.518], [9.798, 8.264, 9.921], [8.667, 7.525, 12.309], [9.132, 2.937, 5.992], [0.816, 5.0, 5.916], [6.099, 10.469, 8.139], [2.808, 7.631, 10.573], [6.217, 2.586, 6.263], [9.75, 4.507, 8.381], [1.839, 5.72, 12.272], [9.269, 3.171, 7.596], [0.504, 5.069, 7.514], [4.152, 6.164, 6.204], [0.719, 6.55, 5.351], [4.082, 9.92, 10.404], [3.755, 4.588, 6.435], [5.346, 3.57, 16.124], [2.544, 9.824, 8.509], [3.454, 4.271, 7.998], [8.875, 5.785, 17.465], [7.463, 6.754, 8.521], [6.36, 7.958, 13.75], [2.401, 3.594, 14.001], [3.888, 0.28, 6.515], [4.923, 3.544, 5.936], [3.378, 8.754, 9.475], [9.679, 10.195, 7.791], [0.668, 1.311, 16.498], [2.788, 2.516, 21.696], [0.062, 2.508, 21.891], [4.192, 7.757, 22.186], [2.82, 0.759, 23.647], [8.072, 0.76, 23.648], [8.26, 2.736, 19.491], [8.054, 4.022, 15.405], [0.056, 6.004, 21.896], [8.066, 4.258, 23.662], [1.386, 7.536, 19.723], [3.238, 2.45, 18.151], [2.331, 9.53, 17.643], [6.749, 7.474, 16.768], [9.439, 4.255, 22.187], [2.816, 4.256, 23.657], [0.382, 0.753, 23.706], [4.114, 7.726, 20.017], [2.78, 6.002, 21.699], [1.164, 6.759, 14.894], [8.03, 6.002, 21.701], [5.147, 3.512, 18.418], [8.039, 2.518, 21.701], [0.063, 9.502, 21.888], [3.937, 0.088, 19.536], [5.554, 5.653, 18.149], [1.53, 2.507, 23.279], [8.069, 7.755, 23.652], [9.298, 7.698, 20.035], [5.628, 7.762, 23.716], [5.275, 7.816, 18.245], [10.216, 5.677, 15.787], [6.629, 8.883, 19.172], [6.327, 2.801, 19.764], [4.192, 4.259, 22.186], [6.781, 2.51, 23.284], [5.309, 9.507, 21.895], [3.811, 1.292, 15.268], [9.198, 4.429, 20.025], [0.658, 6.729, 17.313], [9.411, 9.417, 17.723], [3.34, 6.891, 17.616], [4.899, 9.32, 16.983], [0.378, 7.756, 23.711], [1.99, 2.744, 19.688], [5.632, 0.759, 23.709], [9.444, 7.753, 22.184], [5.625, 4.258, 23.715], [2.167, 9.537, 19.689], [4.198, 0.76, 22.183], [2.817, 7.755, 23.654], [6.776, 6.008, 23.287], [5.313, 2.511, 21.894], [8.419, 9.419, 19.496], [5.306, 6.01, 21.9], [3.96, 0.462, 17.603], [2.787, 9.506, 21.698], [2.859, 6.152, 19.511], [2.162, 7.859, 16.275], [8.851, 2.044, 17.376], [1.529, 9.503, 23.279], [9.405, 1.762, 14.407], [8.039, 9.506, 21.699], [10.208, 6.121, 19.114], [0.375, 4.254, 23.713], [9.449, 0.755, 22.181], [6.779, 9.507, 23.281], [3.846, 4.265, 19.946], [1.321, 4.835, 19.46], [1.525, 6.002, 23.283], [6.591, 2.084, 14.29], [7.06, 2.229, 16.291], [5.693, 1.501, 17.57], [9.619, 10.263, 15.879], [7.691, 0.218, 16.069], [8.704, 9.06, 14.376], [8.884, 0.821, 20.027], [5.382, 5.928, 14.96], [0.791, 3.207, 11.982], [5.003, 3.851, 12.854], [6.92, 5.531, 16.467], [4.516, 2.696, 14.112], [8.549, 3.149, 13.428], [3.79, 10.089, 13.881], [0.198, 2.681, 18.809], [7.813, 4.504, 12.537], [7.198, 3.773, 17.767], [3.758, 8.112, 14.68], [10.446, 4.719, 13.815], [1.43, 0.797, 19.987], [0.337, 3.845, 16.418], [6.47, 9.23, 15.948], [1.608, 2.591, 15.427], [0.525, 6.905, 13.148]]}, "structure_after_r2SCAN": {"cell_angstrom": [10.5, 10.5, 29.0], "elements": "O Si O O Si O O O O O O O Si Si O O Si Si O O Si O O O O O O Si Si O Si Si O Si Si Si O Si O O O Si Si O O O O O Si Si O O Si Si O O O O O O Si O O O O Si O O O O Si O O O O Hf O O Hf O O O O O O O Hf O O O O O O Hf O O O O Hf O O O Hf Hf O O Hf Hf O O O O O O O O Hf O Hf O Hf Hf O Hf O Hf O Hf O Hf Hf O Hf O O Hf O Hf Hf O O Hf O Hf O U O O O O O O U U U Li O O O O O O O Li Li Li", "tags": "1110101000100111000001001001111110110001010111110001001000010100101100101222221122111122212121221122121111222111111212221222212121112121222112111111111111111111111111", "positions_angstrom": [[3.364, 4.999, 10.427], [3.028, 6.321, 11.325], [10.383, 1.313, 10.463], [10.174, 3.996, 5.284], [7.82, 7.975, 13.683], [6.128, 1.006, 5.761], [5.955, 1.235, 10.42], [4.032, 7.667, 8.385], [0.287, 7.834, 7.599], [8.171, 8.088, 7.949], [4.047, 1.154, 12.402], [9.475, 1.37, 5.675], [5.433, 10.312, 6.656], [3.133, 3.688, 9.47], [8.245, 9.914, 11.026], [8.287, 1.94, 11.768], [9.619, 8.668, 8.349], [2.504, 10.096, 6.917], [2.319, 4.42, 5.662], [2.261, 8.677, 6.115], [0.765, 8.012, 6.055], [7.258, 7.347, 10.074], [1.303, 0.606, 6.544], [10.314, 9.224, 5.444], [0.53, 9.687, 15.244], [5.412, 8.695, 6.338], [7.575, 3.194, 5.585], [1.168, 4.496, 12.959], [4.399, 1.016, 10.832], [3.84, 2.317, 9.981], [8.394, 8.306, 10.806], [8.787, 0.92, 10.653], [9.902, 4.02, 9.925], [4.936, 7.294, 7.081], [4.724, 7.389, 13.796], [0.418, 2.856, 10.438], [6.409, 2.52, 7.888], [6.594, 1.3, 8.949], [6.242, 6.45, 7.528], [1.622, 3.113, 9.413], [8.523, 5.543, 8.507], [10.205, 2.842, 17.068], [10.264, 0.127, 6.328], [8.165, 1.262, 9.217], [8.276, 6.767, 14.665], [4.176, 6.768, 12.372], [9.782, 8.303, 9.925], [8.632, 7.66, 12.275], [9.132, 2.937, 5.992], [0.816, 5.0, 5.916], [6.099, 10.469, 8.139], [2.666, 7.683, 10.467], [6.217, 2.586, 6.263], [9.75, 4.507, 8.381], [1.662, 5.846, 12.127], [9.269, 3.171, 7.596], [0.504, 5.069, 7.514], [4.152, 6.164, 6.204], [0.719, 6.55, 5.351], [4.085, 9.93, 10.395], [3.755, 4.588, 6.435], [5.101, 3.851, 15.887], [2.544, 9.824, 8.509], [3.454, 4.271, 7.998], [8.674, 6.125, 17.262], [7.463, 6.754, 8.521], [6.193, 8.177, 13.493], [2.255, 3.91, 13.991], [3.888, 0.28, 6.515], [4.923, 3.544, 5.936], [3.371, 8.773, 9.457], [9.679, 10.195, 7.791], [0.486, 1.62, 16.354], [2.583, 2.94, 21.454], [-0.142, 2.932, 21.649], [3.987, 8.181, 21.945], [2.616, 1.183, 23.406], [7.867, 1.184, 23.406], [8.053, 3.132, 19.29], [7.813, 4.302, 15.173], [-0.149, 6.428, 21.654], [7.861, 4.682, 23.42], [1.175, 7.914, 19.477], [2.997, 2.822, 17.905], [2.14, 9.853, 17.388], [6.568, 7.832, 16.558], [9.234, 4.679, 21.945], [2.611, 4.68, 23.415], [0.177, 1.177, 23.464], [3.89, 8.136, 19.759], [2.575, 6.426, 21.457], [0.911, 7.076, 14.645], [7.825, 6.426, 21.459], [4.905, 3.852, 18.196], [7.834, 2.942, 21.459], [-0.142, 9.926, 21.646], [3.742, 0.434, 19.253], [5.337, 6.019, 17.917], [1.325, 2.931, 23.037], [7.864, 8.179, 23.41], [9.077, 8.113, 19.794], [5.423, 8.186, 23.474], [5.042, 8.231, 17.988], [10.032, 5.965, 15.588], [6.403, 9.286, 18.919], [6.103, 3.16, 19.522], [3.987, 4.683, 21.944], [6.576, 2.934, 23.042], [5.104, 9.931, 21.653], [3.519, 1.562, 15.151], [8.971, 4.847, 19.792], [0.457, 7.056, 17.087], [9.245, 9.816, 17.538], [3.141, 7.243, 17.369], [4.714, 9.695, 16.689], [0.173, 8.18, 23.469], [1.766, 3.14, 19.469], [5.427, 1.183, 23.467], [9.239, 8.177, 21.942], [5.42, 4.682, 23.473], [1.978, 9.912, 19.448], [3.993, 1.184, 21.941], [2.612, 8.179, 23.412], [6.571, 6.432, 23.045], [5.108, 2.935, 21.652], [8.177, 9.823, 19.294], [5.101, 6.434, 21.658], [3.724, 0.817, 17.323], [2.582, 9.93, 21.456], [2.65, 6.54, 19.281], [1.914, 8.169, 16.052], [8.644, 2.377, 17.157], [1.324, 9.927, 23.037], [9.184, 2.056, 14.319], [7.834, 9.93, 21.457], [9.999, 6.512, 18.928], [0.17, 4.678, 23.471], [9.244, 1.179, 21.939], [6.574, 9.931, 23.039], [3.634, 4.652, 19.696], [1.109, 5.224, 19.253], [1.32, 6.426, 23.041], [6.377, 2.336, 14.102], [6.854, 2.525, 16.105], [5.469, 1.848, 17.369], [9.408, 10.614, 15.694], [7.473, 0.532, 15.911], [8.44, 9.33, 14.264], [8.669, 1.225, 19.786], [5.221, 6.217, 14.794], [0.804, 3.253, 11.96], [4.772, 4.003, 12.634], [6.73, 5.878, 16.308], [4.308, 2.923, 13.964], [8.34, 3.398, 13.256], [3.586, 10.298, 13.783], [-0.049, 3.074, 18.618], [7.589, 4.666, 12.262], [6.978, 4.114, 17.542], [3.586, 8.374, 14.439], [10.245, 4.936, 13.603], [1.253, 1.189, 19.722], [0.155, 4.151, 16.222], [6.294, 9.556, 15.666], [1.646, 2.908, 15.495], [0.203, 7.007, 12.881]]}, "run_times": ["melt and quench of 2 cells with the learned potential PET-MAD, 64 runs (166 atoms): 2,204 to 5,526 s each on 4 vCPUs (AMD EPYC, Intel Xeon).", "r²SCAN relaxation, 127 runs (166 atoms): 460 to 5,782 s each on 16 vCPUs (AMD EPYC, Intel Xeon).", "HSE06 single point, 4 runs (166 atoms): 668 to 1,312 s each on 16 vCPUs (AMD EPYC, Intel Xeon)."]}